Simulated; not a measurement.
{"formula": "C22H20CdN6O10", "space_group": "P-1", "property": "effective masses", "method": {"name": "r²SCAN+rVV10 without spin–orbit coupling or phonons, as the bare bands' conductivity masses, averaged over each edge's carriers at 300 K", "program": "The DFT code and BoltzTraP2 26.3.1", "known_error": "We have no test on crystals of molecules or on bands as narrow as its electrons', whose masses depend strongly on the functional, and whose real carriers often hop as small polarons."}, "notes": ["A carrier's mass is the harmonic mean over directions.", "The distance to the next band is the least at one k-point, among the states within 0.1 eV of the edge.", "A density-of-states mass gives the effective density of states at 300 K, and can lie under the conductivity mass where a band isn't parabolic.", "Values are capped at 50 mₑ. A heavier mass is only rough, and the interpolation's noise can make it far too light.", "Coordinates of k are in the reciprocal axes of the conventional cell.", "The remaining notes are on the crystal's structure and ground state.", "In a crystal of molecules, the gap in r²SCAN+rVV10 was typically 35 to 45% narrower than by G₀W₀ in our tests."], "structure": {"cell": {"a": 4.775, "b": 7.007, "c": 17.222, "alpha": 94.46, "beta": 90.73, "gamma": 104.43}, "sites": [["Cd", "1a", 0, 0, 0], ["C", "2i", 0.0174, 0.6616, 0.6048], ["C", "2i", 0.036, 0.6135, 0.9017], ["C", "2i", 0.0692, 0.968, 0.6692], ["C", "2i", 0.1202, 0.9829, 0.3823], ["C", "2i", 0.1734, 0.3013, 0.4497], ["C", "2i", 0.1686, 0.3035, 0.1419], ["C", "2i", 0.2488, 0.1201, 0.444], ["C", "2i", 0.3371, 0.3749, 0.2093], ["C", "2i", 0.3833, 0.5557, 0.2622], ["C", "2i", 0.4037, 0.0879, 0.1668], ["C", "2i", 0.4496, 0.0817, 0.5012], ["O", "2i", 0.0771, 0.4494, 0.8753], ["O", "2i", 0.1595, 0.7124, 0.9623], ["O", "2i", 0.2365, 0.6845, 0.2453], ["O", "2i", 0.3724, 0.2211, 0.9404], ["O", "2i", 0.4508, 0.4163, 0.6812], ["N", "2i", 0.1375, 0.7935, 0.6637], ["N", "2i", 0.214, 0.1237, 0.1168], ["N", "2i", 0.4819, 0.2354, 0.2232], ["H", "2i", 0.0773, 0.5218, 0.6032], ["H", "2i", 0.1048, 0.634, 0.1965], ["H", "2i", 0.1722, 0.0736, 0.7168], ["H", "2i", 0.166, 0.8394, 0.3732], ["H", "2i", 0.2656, 0.4126, 0.4965], ["H", "2i", 0.2889, 0.3257, 0.9224], ["H", "2i", 0.3684, 0.7603, 0.7289], ["H", "2i", 0.4884, 0.9587, 0.1618], ["H", "2i", 0.4845, 0.8043, 0.4509], ["H", "2i", 0.4622, 0.7195, 0.0239]], "relaxed_in": "r²SCAN+rVV10", "starting_structure": "a measured one from the Crystallography Open Database"}, "values": {"electron_mass_mₑ": 14, "electron_masses_by_direction_mₑ": {"at 9° from a": 6.2, "at 11° from the normal to the ac plane": 18, "normal to the ab plane": "over 50"}, "electron_density_of_states_mass_mₑ": 7.1, "effective_density_of_conduction_states_at_300_K_per_cm3": 4.7e+20, "conduction_bottom_at": "zone-boundary point k = (0, 0.5, −0.5)", "distance_to_the_next_conduction_band_eV": 0.34, "hole_mass_mₑ": 2.3, "hole_masses_by_direction_mₑ": {"along a": 0.78, "at 5° from the normal to the ac plane": "over 50", "normal to the ab plane": "over 50"}, "hole_density_of_states_mass_mₑ": 4.7, "effective_density_of_valence_states_at_300_K_per_cm3": 2.6e+20, "valence_top_at": "zone-boundary point k = (0.5, −0.5, 0)", "distance_to_the_next_valence_band_eV": 0.56}, "ground_state": {"method": "r²SCAN+rVV10", "program": "dft", "energy_above_hull_meV_per_atom": 179, "magnetic_order": "none"}, "notes_on_the_results": {"notes": ["Electrons, whose edge lies at the zone-boundary point k = (0, 0.5, −0.5): 6.22 mₑ at 9° from a, 17.7 at 11° from the normal to the ac plane and 560 normal to the ab plane, with a harmonic mean of 13.7. Their density-of-states mass, with all bands and valleys, is 7.05 mₑ. At the edge's own wavevector, the next band lies 0.87 eV higher. Among the states within 0.1 eV of the edge, that vertical distance falls to about 0.34 eV.", "Holes, whose edge lies at the zone-boundary point k = (0.5, −0.5, 0): 0.78 mₑ along a, 130 at 5° from the normal to the ac plane and 18000 normal to the ab plane, with a harmonic mean of 2.33. Their density-of-states mass, with all bands and valleys, is 4.69 mₑ. At the edge's own wavevector, the next band lies 0.73 eV lower. Among the states within 0.1 eV of the edge, that vertical distance falls to about 0.56 eV.", "The remaining notes are on the crystal's structure and ground state.", "Its volume ends 7% smaller than in the measured structure from which it began. The calculation leaves out thermal and zero-point expansion."]}, "run_times": {"this_property": ["r²SCAN+rVV10 single point with band energies, 5 runs (59 atoms, 18 k-points): from 10 s (bands at 55 k-points) to 75 s (bands at 217 k-points) on 16 vCPUs, summing to 4.0 min.", "BoltzTraP2, band interpolation and Boltzmann transport (59 atoms, 4 bands, 496 irreducible k-points): 4 s on 4 vCPUs (Intel Xeon).", "Together these used 65 vCPU-minutes."]}}